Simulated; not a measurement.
{"formula": "CaSn(AsO4)2", "space_group": "C2/m", "property": "Seebeck coefficient against doping and temperature", "of": {"carriers": "electrons"}, "method": {"name": "Boltzmann equation at a constant relaxation time, on HSE06's bands with spin–orbit coupling, as our own script fitted them to its levels and r²SCAN's", "program": "The DFT code and BoltzTraP2 26.3.1", "known_error": "In our only tests with gaps over 1 eV in r²SCAN, on three oxides and TiCoSb, whose gaps reach 2.2 eV, it fell short of all 14 measured coefficients, typically by a third."}, "notes": ["BoltzTraP2 interpolated the bands from 261 k-points that symmetry leaves distinct, and misses further points near the edges by about 1 meV.", "Each mass is that of one parabolic band with as many electrons and the same conductivity or Seebeck coefficient.", "The values without an axis are for grains of all orientations side by side. In so low a symmetry the axes are the conductivity's principal ones, which are found anew at each doping and temperature.", "While one sign of carrier conducts, the coefficient depends on how the relaxation time changes with energy, and not on its length. The second set of values has scattering in proportion to the density of states, which in doped crystals missed measurements by more, nearly always falling short, and sometimes had the wrong sign.", "The highest power factor is sought among the dopings of 10¹⁷ to 10²¹ per cm³ that give the coefficient the carriers' own sign, and leave the Fermi level within 0.5 eV of the gap.", "Doping only moves the Fermi level in the static crystal's bands, which is crude at 10²¹ per cm³. Phonon drag and polarons are left out, and whether the crystal can be so doped or so heated isn't calculated.", "The remaining notes are on the crystal's structure and ground state.", "The gap in r²SCAN is typically 20 to 30% too narrow, by our tests."], "caution": "Some of these results are doubtful; see the notes after them.", "structure": {"cell": {"a": 8.125, "b": 5.541, "c": 7.226, "beta": 91.38}, "sites": [["Ca", "2a", 0, 0, 0], ["Sn", "2c", 0, 0, 0.5], ["As", "4i", 0.3638, 0, 0.7288], ["O", "4i", 0.2466, 0, 0.5331], ["O", "4i", 0.2788, 0, 0.9328], ["O", "8j", 0.0157, 0.2465, 0.2842]], "relaxed_in": "r²SCAN", "starting_structure": "a calculated one, made by putting other elements into a structure from the Materials Project or the Crystallography Open Database and relaxing it with the learned potential PET-OMat"}, "values": {"net_doping_per_cm3": [1e+18, 1e+19, 1e+20, 1e+21], "seebeck_coefficient_microvolt_per_K": {"300 K": [-393, -203, -64, null], "600 K": [-484, -289, -118, null], "900 K": [-539, -342, -160, null]}, "seebeck_coefficient_with_scattering_by_density_of_states_microvolt_per_K": {"300 K": [-343, -160, -39, null], "600 K": [-433, -239, -78, null], "900 K": [-484, -288, -111, null]}, "seebeck_coefficient_by_axis_microvolt_per_K": {"best conducting": {"300 K": [-394, -204, -65, null], "600 K": [-486, -291, -121, null], "900 K": [-543, -346, -165, null]}, "second": {"300 K": [-393, -203, -64, null], "600 K": [-484, -289, -118, null], "900 K": [-539, -342, -160, null]}, "third": {"300 K": [-392, -202, -62, null], "600 K": [-481, -285, -113, null], "900 K": [-531, -334, -150, null]}}, "conductivity_over_relaxation_time_1e18_per_ohm_m_s": {"300 K": [0.061, 0.61, 5.7, null], "600 K": [0.059, 0.58, 5.5, null], "900 K": [0.056, 0.56, 5.3, null]}, "conductivity_over_relaxation_time_by_axis_1e18_per_ohm_m_s": {"best conducting": {"300 K": [0.079, 0.78, 7.4, null], "600 K": [0.076, 0.76, 7.3, null], "900 K": [0.074, 0.74, 7.1, null]}, "second": {"300 K": [0.057, 0.57, 5.3, null], "600 K": [0.055, 0.55, 5.2, null], "900 K": [0.053, 0.52, 5.0, null]}, "third": {"300 K": [0.048, 0.47, 4.3, null], "600 K": [0.045, 0.45, 4.1, null], "900 K": [0.042, 0.42, 3.9, null]}}, "fermi_level_above_the_conduction_band_bottom_eV": {"300 K": [-0.05, 0.02, 0.16, null], "600 K": [-0.16, -0.04, 0.15, null], "900 K": [-0.29, -0.11, 0.12, null]}, "conductivity_mass_in_electron_masses": {"300 K": [0.46, 0.46, 0.5, null], "600 K": [0.48, 0.48, 0.51, null], "900 K": [0.5, 0.5, 0.53, null]}, "seebeck_mass_in_electron_masses": {"300 K": [0.46, 0.46, 0.47, null], "600 K": [0.46, 0.47, 0.48, null], "900 K": [0.47, 0.47, 0.48, null]}, "highest_power_factor_over_relaxation_time_1e10_W_per_m_K2_s": {"300 K": 2.8, "600 K": 7.8, "900 K": 14}, "doping_at_that_power_factor_per_cm3": {"300 K": 3e+19, "600 K": 8e+19, "900 K": 1e+20}, "seebeck_coefficient_at_that_power_factor_microvolt_per_K": {"300 K": -130, "600 K": -135, "900 K": -137}, "gap_of_these_bands_eV": 4.31}, "ground_state": {"method": "r²SCAN", "program": "dft", "energy_above_hull_meV_per_atom": 36, "magnetic_order": "none"}, "notes_on_the_results": {"notes": ["The bands are r²SCAN's, corrected by a fit to HSE06's own levels at 47 k-points. Near the edges the fit misses a point that is left out of it by about 2 meV, on average.", "The bands have a gap of 4.31 eV, against a gap of 3.18 eV in r²SCAN with spin–orbit coupling.", "Within 0.3 eV of their bottom, the conduction bands have minima at Γ (one valley).", "A null Seebeck coefficient at one doping is where the Fermi level would lie over 0.5 eV beyond the gap, which wasn't calculated."]}, "run_times": {"this_property": ["r²SCAN+SOC single point with band energies, 6 runs (12 atoms, 64 k-points): from 10 s (bands at 11 k-points) to 32 s (bands at 72 k-points) on 16 vCPUs (Intel Xeon), summing to 2.1 min.", "Gaussian-process model of a hybrid's correction to the bands, 3 runs: 1 to 2 s each on 4 vCPUs (AMD EPYC), summing to 5 s.", "HSE06+SOC single point with band energies, 2 runs (12 atoms, 24 k-points, light settings): 63 s (bands at 20 k-points) and 64 s (bands at 16 k-points) on 16 vCPUs (Intel Xeon).", "BoltzTraP2, band interpolation and Boltzmann transport (12 atoms, 7 bands, 261 irreducible k-points): 5 s on 4 vCPUs (AMD EPYC).", "BoltzTraP2, band interpolation and search for valleys (12 atoms, 7 bands, 261 irreducible k-points): 3 s on 4 vCPUs (AMD EPYC).", "Together these used 68 vCPU-minutes."]}}